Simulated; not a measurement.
{"formula": "Ta2Ru3Zn", "space_group": "P4/mmm", "property": "vacancy", "of": {"defect": "Ru vacancy", "site": ["Ru", "1c", 0.5, 0.5, 0], "charge": 0}, "method": {"name": "r²SCAN supercell, relaxed in a fixed cell", "program": "dft", "known_error": "In 25 pure metals the vacancy's energy was 0.3 eV from the measured one on average and up to 1.1 eV off; no alloy or metallic compound was checked, and of magnetic compounds only two oxides, whose O vacancies were 0.3 and 0.9 eV too high."}, "notes": ["It is in a supercell of 54 atoms that repeats every 9.4 Å.", "In the compound the chemical potential of Ru is at most its element's, and wherever it is lower, the vacancy costs less by as much.", "An element's sites are numbered in the order in which the structure lists them.", "The values leave out spin–orbit coupling."], "values": {"formation_energy_with_its_atom_put_in_its_element_eV": 1.78, "the_same_with_no_atom_moved_eV": 2.06, "element_as": "hcp Ru (space group P6_3/mmc)", "change_of_net_moment_muB": 0.0}, "structure": {"cell": {"a": 3.148, "c": 9.09}, "sites": [["Ta", "2g", 0, 0, 0.1808], ["Ru", "1c", 0.5, 0.5, 0], ["Ru", "2h", 0.5, 0.5, 0.3337], ["Zn", "1b", 0, 0, 0.5]], "relaxed_in": "r²SCAN", "starting_structure": "a calculated one from the Alexandria database"}, "ground_state": {"method": "r²SCAN", "program": "dft", "energy_above_hull_meV_per_atom": 0, "magnetic_order": "none"}, "notes_on_the_results": {"notes": ["Of the sites that DFT relaxed, the cheapest is Ru1.", "Relaxing moves the nearest atoms: 8 Ta by 0.06 Å inwards; 6 Ru by under 0.01 Å on average.", "A learned potential (PET-OMat) gave DFT its first guesses, and found no other low minimum by pushing the atoms around this vacancy. Also relaxed: Ru2, 0.38 eV higher (its largest move is Ru's 0.15 Å). That comparison is only on the relaxation's coarser k-points."]}, "run_times": {"this_property": ["The learned potential PET-OMat, relaxations of a supercell with a vacancy (53 atoms, 2 defect positions): 29 s on 16 vCPUs (AMD EPYC).", "r²SCAN relaxation in a fixed cell, 3 runs (3×3×3 k-mesh): from 32 s (54 atoms, 4 steps) to 95 s (53 atoms, 7 steps) on 16 vCPUs, summing to 3.6 min.", "r²SCAN single point, 8 runs: from 20 s (6 atoms, 1,620 k-points) to 3.7 min (53 atoms, 3×3×3 k-mesh, spin-polarised) on 16 vCPUs, summing to 13 min.", "r²SCAN single point (6 atoms, 243 k-points): 14 s on 4 vCPUs (Intel Xeon).", "Together these used 4.5 vCPU-hours.", "Its runs, timed or not, include those on the perfect crystal, but not any shared ones behind its element's energy."]}}